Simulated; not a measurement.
{"formula": "NdEr3S6", "space_group": "P2_1/m", "property": "point defect", "of": {"defect": "Er vacancy", "site": ["Er", "2e", 0.4412, 0.25, 0.3328]}, "method": {"name": "r²SCAN supercell at one k-point, searched from several starting structures in PBEsol, corrected for its size, and set against HSE06's band edges", "program": "VASP 6.6.1, with our DFT code for the band edges and the permittivity, and pydefect 0.10.1 for the correction"}, "notes": ["At a charge of −1 or above, the vacancy's holes can bond the anions around it in many ways. So further starting structures brought those anions together, or moved one towards the empty site. The most promising new structures, if any, were also relaxed in r²SCAN, and count where it finds them clearly lower. A still lower one isn't ruled out.", "Only the nearest neighbours are listed, so longer bonds may be left out.", "The remaining notes are on the crystal's structure and ground state.", "Nd and Er are calculated as trivalent, with their 4f electrons held in the core, so those moments and levels are left out. Their PAW files are pslibrary's, regenerated with an added f projector that was set by agreement with VASP.", "The gap in r²SCAN is typically 20 to 30% too narrow, by our tests."], "structure": {"cell": {"a": 10.992, "b": 3.952, "c": 11.262, "beta": 108.85}, "sites": [["Nd", "2e", 0.0492, 0.25, 0.1952], ["Er", "2e", 0.1614, 0.25, 0.5868], ["Er", "2e", 0.4412, 0.25, 0.3328], ["Er", "2e", 0.6801, 0.25, 0.0019], ["S", "2e", 0.1186, 0.25, 0.9635], ["S", "2e", 0.3944, 0.25, 0.5584], ["S", "2e", 0.4777, 0.25, 0.1117], ["S", "2e", 0.7343, 0.25, 0.7719], ["S", "2e", 0.8027, 0.25, 0.2513], ["S", "2e", 0.9182, 0.25, 0.5932]], "relaxed_in": "r²SCAN", "starting_structure": "a calculated one from the Materials Project"}, "values": {"host_band_gap_eV": 1.8, "stable_charges": [1, -1, -3], "further_charges_may_be_stable": true, "transition_levels": [{"charges": "+1/-1", "above_valence_band_eV": 0.72, "below_conduction_band_eV": 1.08}, {"charges": "-1/-3", "above_valence_band_eV": 1.02, "below_conduction_band_eV": 0.78}], "formation_energy_with_fermi_level_at_valence_band_top_eV": {"+3": 1.86, "+2": 1.72, "+1": 1.7, "-1": 3.15, "-3": 5.2}, "formation_energy_with_fermi_level_in_mid_gap_eV": 2.25, "growth_for_these_energies": {"favours_the_defect": "most", "chemical_potentials_from_elements_at_0_K_eV": {"Er": -6.04}, "in_equilibrium_with": ["elemental S", "solid NdS₂ from the Materials Project"]}, "opposite_growth": {"chemical_potentials_from_elements_at_0_K_eV": {"Er": -2.96}, "in_equilibrium_with": ["solid Er₂S₃ (structure by analogy)", "solid Nd₄Er₁₁S₂₂ from the Materials Project"], "adds_to_formation_energy_eV": 3.08}}, "ground_state": {"method": "r²SCAN", "program": "our DFT code", "energy_above_hull_meV_per_atom": 0, "magnetic_order_without_4f_moments": "none"}, "notes_on_the_results": {"notes": ["Charges from +3 to −3 were calculated, in a supercell of 60 atoms whose images lie 11.0 Å apart. There, at one mean-value k-point, away from Γ, VASP relaxed 47 defect structures with PBEsol, and then, with r²SCAN, the best at each charge that the defect held. A relaxation stops, often at its first step in the second functional, once it is predicted to gain under 4 meV more in the first or 8 meV in the second, and that gain is counted. One that runs out of steps may have up to 50 meV left. The size correction (after Kumagai and Oba) uses a static permittivity of 14.3 to 16.9 by axis. Of three sites it is on the one that is lowest at a charge of −3, by 0.04 and 0.60 eV in PBEsol. Its other charges were started only there, and on another site its levels may differ.", "Aligned by the mean electrostatic potential, HSE06's valence-band top lies 0.36 eV below r²SCAN's, and its conduction-band bottom 0.11 eV above r²SCAN's, whose gap is 1.33 eV with the supercell's settings. The 4f electrons of Nd and Er are held in the core, so any band edge, level or trapping that they would bring is left out. Unless it is said below, a deep level stays put while those edges move, so its depth changes by that edge's shift.", "The level (+1/−1) is where those two charges cross, but the charge 0 may be stable between them, since its hole might trap itself in so polar a crystal, and no distortion that would trap it was calculated. The charge of +1 may not be stable at all, since the state at a charge of 0 may lie lower. The level (−1/−3) takes more than one electron at once, but there the charge −2 lies 0.10 eV higher with its hole self-trapped (and its self-interaction taken out), so near that a negative U isn't shown.", "At a charge of −3, its 6 nearest S (at first 2.65 to 2.75 Å away) move about 0.1 Å outwards. At a charge of −1, its 6 nearest S (at first 2.65 to 2.75 Å away) move by up to 0.2 Å outwards and 0.7 Å inwards, and two S have formed a bond of 2.10 Å. At a charge of +1, one S atom nearby moves 2.6 Å, into the empty site, and then has 2 S at 2.10 Å.", "At a charge of +3 it or the atoms near it can rearrange, but the best such structure that was found misses being stable by 0.16 eV where it comes nearest: one S atom nearby moves 3.3 Å, into the empty site, and then has 3 S at 2.11 Å.", "The following capture's numbers are only for information, and aren't settled, since one of its two states is never stable. At a charge of −2 the defect can capture an electron from the conduction-band bottom, which frees 0.87 eV. The atoms then move, by 4.9 amu^½ Å in mass-weighted distance, and give 0.72 eV to phonons, so the emission peaks at 0.15 eV. Of that relaxation, 0.19 eV is the correction for the cell's size, mostly for the ions' polarisation beyond it. The motion and its forces are only those within the cell. By the forces that set off that motion, the phonons' mean energy is 25 meV, and so the Huang–Rhys factor is 29. That makes the band 0.32 eV wide at half its height in the cold, and 0.47 eV at 300 K. The two states' parabolas cross 0.01 eV up, which is the classical barrier to capture without light. Any error in HSE06's gap passes into these energies. This capture is at the level (−2/−3), 0.93 eV above the valence-band top and 0.87 eV below the conduction-band bottom. That isn't among the levels above, since the state at a charge of −2 misses being stable by 0.10 eV where it comes nearest. In that state the hole traps itself. 49% of its orbital is on one S, with 18% on another S nearby. The first S's 3 bonds to Er, of 2.58 to 2.76 Å, lengthen by between 0.06 and 0.14 Å.", "These further numbers aren't settled. A state at a charge of 0 isn't counted, since this method can't put a further, loosely held hole on the same footing as the trapped first one. If it is counted, then by r²SCAN's own states, at +3, +2, +1, 0, −1, −2 and −3, without the trapped one, (0/−1) lies 0.80 eV inside the valence band.", "With the Fermi level at the valence-band top, the formation energy is 4.27 eV at a charge of −2. By these runs that charge is never stable.", "With the Fermi level less than 0.07 eV below the conduction-band bottom its energy is below zero, so it would form until it had pushed the Fermi level back."], "on_the_method": {"known_error": "This sort of defect wasn't checked systematically, but donors' levels deeper than 0.1 eV were 0.4 eV from measured ones on average, and anion vacancies' 0.6 eV; formation energies were 0.5 eV off for Schottky and Frenkel pairs, nearly all in halides, and a like calculation of neutral oxygen vacancies was 0.8 eV off."}}, "run_times": {"this_property": ["Our DFT code, r²SCAN single point (20 atoms, 24 k-points): 19 s on 4 vCPUs (Intel Xeon).", "Our DFT code, HSE06 single point (20 atoms, 48 k-points): 1.9 min on 32 vCPUs (AMD EPYC).", "Our DFT code, r²SCAN single point with band energies (20 atoms, 48 k-points, bands at 4 k-points): 24 s on 4 vCPUs (Intel Xeon).", "Our DFT code, r²SCAN DFPT Γ-point phonons, permittivity and Born charges with their ground state (20 atoms, 48 k-points, 336-point k-mesh for the field's response in a reduced basis): 34 min on 16 vCPUs (Intel Xeon).", "pydefect, finite-size charge corrections, 57 runs: 1 to 3 s each on 4 vCPUs, summing to 2.3 min.", "Its runs, timed or not, include those on the perfect crystal, and any on an element, but not those behind its hull of competing phases."]}}